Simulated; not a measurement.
{"series": "the step Si–Si + a free H atom → Si• + H–Si, or a bridge of H, at the O vacancy of amorphous SiO₂ in a stack of SiO₂ on the polar faces of 4H-SiC (model 4), by its depth at interface 1, the Si face, (0001), of 4H-SiC under SiO₂", "what_changes": "its depth, and with it the local bonds and strain, which differ from site to site", "about": "These values are gathered from the members' own records, and the series may have further members that aren't given here. A pair of members is compared in the methods that have both. The methods disagree on it if two put it in opposite orders, each by more than any stated margin, and it's otherwise too close to tell if one is within that margin. Signs are counted likewise. A percentage is null where the mean size is within the margin. Agreement between methods doesn't show that they're right.", "quantities": [{"quantity": "the barrier from the start, in eV", "methods_and_checks": ["Plane-wave PAW DFT, with waves that fade out about a cutoff of 510 eV and end at 561, the one k-point (¼, ¼, ¼) and 0.01 eV of Gaussian smearing. A learned potential proposed each route, and r²SCAN and HSE06 each relaxed its ends and its elastic band, unless a member's note says otherwise. The other hybrids are single points on HSE06's path, and the other functionals on r²SCAN's. Each member has its own lowest route, so the partner atoms can differ, as well as what the series changes. A route has a start and an end. Each is this route's own local minimum, with the reactants or the products side by side, and their lowest form can lie well under it. A site alone was relaxed once from the clean stack's structure, with no search for lower forms. Against 10 measured activation energies of H₂'s reaction with dangling bonds and of the H's loss, with zero-point terms, HSE06 was 0.35 eV off on average (16% of their size). That missed our marks, but beat predicting no change between like cases. The others' mean misses were: HISS 0.36 eV (17%), r²SCAN 0.39 eV (18%). At the Si and Ge of a channel, its barriers counted from H₂ in the gas were on average 0.33 eV too low (21%), and its energies to free an H atom 0.48 eV too high (18%). Some of the measured barriers count from H₂ dissolved in the oxide, which could move that first error by 0.1 eV (6%) either way. Those are all in Si, SiGe, SiC or SiO₂, and no other material's, passivant's or step's energy was checked."], "members": [{"member": "at a depth of 3.3 Å (O278, which was bonded to four O)", "note": "In HSE06 and r²SCAN an atom over 5 Å away moves by over 0.4 Å between the ends, so the energies may include a change in the stack itself. In HSE06 the start lies under 0.03 eV below the top, and so is hardly a minimum. In r²SCAN the program warned that the band's barrier is doubtful. In r²SCAN no point of the path is higher than its start, which stands for the top.", "HSE06": 0.02, "HISS": 0.02, "LC-ωPBE": 0.03, "r²SCAN": 0.0, "r²SCAN+rVV10": 0.0, "RPBE": 0.0}, {"member": "at a depth of 5.1 Å (O227, which was bonded to four O)", "note": "In r²SCAN an atom over 5 Å away moves by over 0.4 Å between the ends, so the energies may include a change in the stack itself. In r²SCAN the start lies under 0.03 eV below the top, and so is hardly a minimum.", "HSE06": 0.05, "HISS": 0.06, "LC-ωPBE": 0.07, "r²SCAN": 0.03, "r²SCAN+rVV10": 0.03, "RPBE": 0.06}], "agreement": {"margin": 0.05, "all methods": {"on_each_member's_sign": {"agree": 0, "disagree": 0, "too_close_to_tell": 2}, "on_each_pair's_order": {"agree": 0, "disagree": 0, "too_close_to_tell": 1}}, "HISS against HSE06": {"on_each_member's_sign": {"agree": 0, "disagree": 0, "too_close_to_tell": 2}, "on_each_pair's_order": {"agree": 0, "disagree": 0, "too_close_to_tell": 1}, "mean_difference": 0.005, "mean_absolute_difference_as_percent_of_the_mean_size": null, "mean_absolute_difference_in_changes_between_members_as_percent_of_their_mean_size": null}, "LC-ωPBE against HSE06": {"on_each_member's_sign": {"agree": 0, "disagree": 0, "too_close_to_tell": 2}, "on_each_pair's_order": {"agree": 0, "disagree": 0, "too_close_to_tell": 1}, "mean_difference": 0.015, "mean_absolute_difference_as_percent_of_the_mean_size": null, "mean_absolute_difference_in_changes_between_members_as_percent_of_their_mean_size": null}, "r²SCAN against HSE06": {"on_each_member's_sign": {"agree": 0, "disagree": 0, "too_close_to_tell": 2}, "on_each_pair's_order": {"agree": 0, "disagree": 0, "too_close_to_tell": 1}, "mean_difference": -0.02, "mean_absolute_difference_as_percent_of_the_mean_size": null, "mean_absolute_difference_in_changes_between_members_as_percent_of_their_mean_size": null}, "r²SCAN+rVV10 against HSE06": {"on_each_member's_sign": {"agree": 0, "disagree": 0, "too_close_to_tell": 2}, "on_each_pair's_order": {"agree": 0, "disagree": 0, "too_close_to_tell": 1}, "mean_difference": -0.02, "mean_absolute_difference_as_percent_of_the_mean_size": null, "mean_absolute_difference_in_changes_between_members_as_percent_of_their_mean_size": null}, "RPBE against HSE06": {"on_each_member's_sign": {"agree": 0, "disagree": 0, "too_close_to_tell": 2}, "on_each_pair's_order": {"agree": 0, "disagree": 0, "too_close_to_tell": 1}, "mean_difference": -0.005, "mean_absolute_difference_as_percent_of_the_mean_size": null, "mean_absolute_difference_in_changes_between_members_as_percent_of_their_mean_size": null}}}, {"quantity": "the reverse barrier, in eV", "methods_and_checks": ["Plane-wave PAW DFT, with waves that fade out about a cutoff of 510 eV and end at 561, the one k-point (¼, ¼, ¼) and 0.01 eV of Gaussian smearing. A learned potential proposed each route, and r²SCAN and HSE06 each relaxed its ends and its elastic band, unless a member's note says otherwise. The other hybrids are single points on HSE06's path, and the other functionals on r²SCAN's. Each member has its own lowest route, so the partner atoms can differ, as well as what the series changes. A route has a start and an end. Each is this route's own local minimum, with the reactants or the products side by side, and their lowest form can lie well under it. A site alone was relaxed once from the clean stack's structure, with no search for lower forms. Against 10 measured activation energies of H₂'s reaction with dangling bonds and of the H's loss, with zero-point terms, HSE06 was 0.35 eV off on average (16% of their size). That missed our marks, but beat predicting no change between like cases. The others' mean misses were: HISS 0.36 eV (17%), r²SCAN 0.39 eV (18%). At the Si and Ge of a channel, its barriers counted from H₂ in the gas were on average 0.33 eV too low (21%), and its energies to free an H atom 0.48 eV too high (18%). Some of the measured barriers count from H₂ dissolved in the oxide, which could move that first error by 0.1 eV (6%) either way. Those are all in Si, SiGe, SiC or SiO₂, and no other material's, passivant's or step's energy was checked."], "members": [{"member": "at a depth of 3.3 Å (O278, which was bonded to four O)", "note": "In HSE06 and r²SCAN an atom over 5 Å away moves by over 0.4 Å between the ends, so the energies may include a change in the stack itself. In HSE06 the start lies under 0.03 eV below the top, and so is hardly a minimum. In r²SCAN the program warned that the band's barrier is doubtful. In r²SCAN no point of the path is higher than its start, which stands for the top.", "HSE06": 2.26, "HISS": 2.52, "LC-ωPBE": 2.47, "r²SCAN": 2.21, "r²SCAN+rVV10": 2.16, "RPBE": 1.7}, {"member": "at a depth of 5.1 Å (O227, which was bonded to four O)", "note": "In r²SCAN an atom over 5 Å away moves by over 0.4 Å between the ends, so the energies may include a change in the stack itself. In r²SCAN the start lies under 0.03 eV below the top, and so is hardly a minimum.", "HSE06": 2.39, "HISS": 2.53, "LC-ωPBE": 2.48, "r²SCAN": 2.39, "r²SCAN+rVV10": 2.36, "RPBE": 2.26}], "agreement": {"margin": 0.05, "all methods": {"on_each_member's_sign": {"agree": 2, "disagree": 0}, "on_each_pair's_order": {"agree": 0, "disagree": 0, "too_close_to_tell": 1}}, "HISS against HSE06": {"on_each_member's_sign": {"agree": 2, "disagree": 0}, "on_each_pair's_order": {"agree": 0, "disagree": 0, "too_close_to_tell": 1}, "mean_difference": 0.2, "mean_absolute_difference_as_percent_of_the_mean_size": 8.6, "mean_absolute_difference_in_changes_between_members_as_percent_of_their_mean_size": 92.3}, "LC-ωPBE against HSE06": {"on_each_member's_sign": {"agree": 2, "disagree": 0}, "on_each_pair's_order": {"agree": 0, "disagree": 0, "too_close_to_tell": 1}, "mean_difference": 0.15, "mean_absolute_difference_as_percent_of_the_mean_size": 6.5, "mean_absolute_difference_in_changes_between_members_as_percent_of_their_mean_size": 92.3}, "r²SCAN against HSE06": {"on_each_member's_sign": {"agree": 2, "disagree": 0}, "on_each_pair's_order": {"agree": 1, "disagree": 0}, "mean_difference": -0.025, "mean_absolute_difference_as_percent_of_the_mean_size": 1.1, "mean_absolute_difference_in_changes_between_members_as_percent_of_their_mean_size": 38.5}, "r²SCAN+rVV10 against HSE06": {"on_each_member's_sign": {"agree": 2, "disagree": 0}, "on_each_pair's_order": {"agree": 1, "disagree": 0}, "mean_difference": -0.065, "mean_absolute_difference_as_percent_of_the_mean_size": 2.8, "mean_absolute_difference_in_changes_between_members_as_percent_of_their_mean_size": 53.8}, "RPBE against HSE06": {"on_each_member's_sign": {"agree": 2, "disagree": 0}, "on_each_pair's_order": {"agree": 1, "disagree": 0}, "mean_difference": -0.345, "mean_absolute_difference_as_percent_of_the_mean_size": 14.8, "mean_absolute_difference_in_changes_between_members_as_percent_of_their_mean_size": 330.8}}}, {"quantity": "the reaction energy, in eV", "methods_and_checks": ["Plane-wave PAW DFT, with waves that fade out about a cutoff of 510 eV and end at 561, the one k-point (¼, ¼, ¼) and 0.01 eV of Gaussian smearing. A learned potential proposed each route, and r²SCAN and HSE06 each relaxed its ends and its elastic band, unless a member's note says otherwise. The other hybrids are single points on HSE06's path, and the other functionals on r²SCAN's. Each member has its own lowest route, so the partner atoms can differ, as well as what the series changes. A route has a start and an end. Each is this route's own local minimum, with the reactants or the products side by side, and their lowest form can lie well under it. A site alone was relaxed once from the clean stack's structure, with no search for lower forms. Against 10 measured activation energies of H₂'s reaction with dangling bonds and of the H's loss, with zero-point terms, HSE06 was 0.35 eV off on average (16% of their size). That missed our marks, but beat predicting no change between like cases. The others' mean misses were: HISS 0.36 eV (17%), r²SCAN 0.39 eV (18%). At the Si and Ge of a channel, its barriers counted from H₂ in the gas were on average 0.33 eV too low (21%), and its energies to free an H atom 0.48 eV too high (18%). Some of the measured barriers count from H₂ dissolved in the oxide, which could move that first error by 0.1 eV (6%) either way. Those are all in Si, SiGe, SiC or SiO₂, and no other material's, passivant's or step's energy was checked."], "members": [{"member": "at a depth of 3.3 Å (O278, which was bonded to four O)", "note": "In HSE06 and r²SCAN an atom over 5 Å away moves by over 0.4 Å between the ends, so the energies may include a change in the stack itself. In HSE06 the start lies under 0.03 eV below the top, and so is hardly a minimum. In r²SCAN the program warned that the band's barrier is doubtful. In r²SCAN no point of the path is higher than its start, which stands for the top.", "HSE06": -2.24, "HISS": -2.5, "LC-ωPBE": -2.44, "r²SCAN": -2.21, "r²SCAN+rVV10": -2.16, "RPBE": -1.7}, {"member": "at a depth of 5.1 Å (O227, which was bonded to four O)", "note": "In r²SCAN an atom over 5 Å away moves by over 0.4 Å between the ends, so the energies may include a change in the stack itself. In r²SCAN the start lies under 0.03 eV below the top, and so is hardly a minimum.", "HSE06": -2.34, "HISS": -2.47, "LC-ωPBE": -2.41, "r²SCAN": -2.36, "r²SCAN+rVV10": -2.33, "RPBE": -2.2}], "agreement": {"margin": 0.05, "all methods": {"on_each_member's_sign": {"agree": 2, "disagree": 0}, "on_each_pair's_order": {"agree": 0, "disagree": 0, "too_close_to_tell": 1}}, "HISS against HSE06": {"on_each_member's_sign": {"agree": 2, "disagree": 0}, "on_each_pair's_order": {"agree": 0, "disagree": 0, "too_close_to_tell": 1}, "mean_difference": -0.195, "mean_absolute_difference_as_percent_of_the_mean_size": 8.5, "mean_absolute_difference_in_changes_between_members_as_percent_of_their_mean_size": 130.0}, "LC-ωPBE against HSE06": {"on_each_member's_sign": {"agree": 2, "disagree": 0}, "on_each_pair's_order": {"agree": 0, "disagree": 0, "too_close_to_tell": 1}, "mean_difference": -0.135, "mean_absolute_difference_as_percent_of_the_mean_size": 5.9, "mean_absolute_difference_in_changes_between_members_as_percent_of_their_mean_size": 130.0}, "r²SCAN against HSE06": {"on_each_member's_sign": {"agree": 2, "disagree": 0}, "on_each_pair's_order": {"agree": 1, "disagree": 0}, "mean_difference": 0.005, "mean_absolute_difference_as_percent_of_the_mean_size": 1.1, "mean_absolute_difference_in_changes_between_members_as_percent_of_their_mean_size": 50.0}, "r²SCAN+rVV10 against HSE06": {"on_each_member's_sign": {"agree": 2, "disagree": 0}, "on_each_pair's_order": {"agree": 1, "disagree": 0}, "mean_difference": 0.045, "mean_absolute_difference_as_percent_of_the_mean_size": 2.0, "mean_absolute_difference_in_changes_between_members_as_percent_of_their_mean_size": 70.0}, "RPBE against HSE06": {"on_each_member's_sign": {"agree": 2, "disagree": 0}, "on_each_pair's_order": {"agree": 1, "disagree": 0}, "mean_difference": 0.34, "mean_absolute_difference_as_percent_of_the_mean_size": 14.8, "mean_absolute_difference_in_changes_between_members_as_percent_of_their_mean_size": 400.0}}}, {"quantity": "the top's height over the separated reactants, with the site neutral, any molecule in the gas and any carrier at the band edge of 4H-SiC, in eV", "methods_and_checks": ["Plane-wave PAW DFT, with waves that fade out about a cutoff of 510 eV and end at 561, the one k-point (¼, ¼, ¼) and 0.01 eV of Gaussian smearing. A learned potential proposed each route, and r²SCAN and HSE06 each relaxed its ends and its elastic band, unless a member's note says otherwise. The other hybrids are single points on HSE06's path, and the other functionals on r²SCAN's. Each member has its own lowest route, so the partner atoms can differ, as well as what the series changes. A route has a start and an end. Each is this route's own local minimum, with the reactants or the products side by side, and their lowest form can lie well under it. A site alone was relaxed once from the clean stack's structure, with no search for lower forms. Against 10 measured activation energies of H₂'s reaction with dangling bonds and of the H's loss, with zero-point terms, HSE06 was 0.35 eV off on average (16% of their size). That missed our marks, but beat predicting no change between like cases. The others' mean misses were: HISS 0.36 eV (17%), r²SCAN 0.39 eV (18%). At the Si and Ge of a channel, its barriers counted from H₂ in the gas were on average 0.33 eV too low (21%), and its energies to free an H atom 0.48 eV too high (18%). Some of the measured barriers count from H₂ dissolved in the oxide, which could move that first error by 0.1 eV (6%) either way. Those are all in Si, SiGe, SiC or SiO₂, and no other material's, passivant's or step's energy was checked."], "members": [{"member": "at a depth of 3.3 Å (O278, which was bonded to four O)", "note": "In HSE06 and r²SCAN an atom over 5 Å away moves by over 0.4 Å between the ends, so the energies may include a change in the stack itself. In HSE06 the start lies under 0.03 eV below the top, and so is hardly a minimum. In r²SCAN the program warned that the band's barrier is doubtful. In r²SCAN no point of the path is higher than its start, which stands for the top.", "HSE06": 0.06, "HISS": 0.05, "LC-ωPBE": 0.07, "r²SCAN": -0.08, "r²SCAN+rVV10": -0.16, "RPBE": 0.14}, {"member": "at a depth of 5.1 Å (O227, which was bonded to four O)", "note": "In r²SCAN an atom over 5 Å away moves by over 0.4 Å between the ends, so the energies may include a change in the stack itself. In r²SCAN the start lies under 0.03 eV below the top, and so is hardly a minimum.", "HSE06": 0.13, "HISS": 0.12, "LC-ωPBE": 0.15, "r²SCAN": -0.03, "r²SCAN+rVV10": -0.1, "RPBE": 0.25}], "agreement": {"margin": 0.05, "all methods": {"on_each_member's_sign": {"agree": 0, "disagree": 2}, "on_each_pair's_order": {"agree": 0, "disagree": 0, "too_close_to_tell": 1}}, "HISS against HSE06": {"on_each_member's_sign": {"agree": 1, "disagree": 0, "too_close_to_tell": 1}, "on_each_pair's_order": {"agree": 1, "disagree": 0}, "mean_difference": -0.01, "mean_absolute_difference_as_percent_of_the_mean_size": 10.5, "mean_absolute_difference_in_changes_between_members_as_percent_of_their_mean_size": 0.0}, "LC-ωPBE against HSE06": {"on_each_member's_sign": {"agree": 2, "disagree": 0}, "on_each_pair's_order": {"agree": 1, "disagree": 0}, "mean_difference": 0.015, "mean_absolute_difference_as_percent_of_the_mean_size": 15.8, "mean_absolute_difference_in_changes_between_members_as_percent_of_their_mean_size": 14.3}, "r²SCAN against HSE06": {"on_each_member's_sign": {"agree": 0, "disagree": 1, "too_close_to_tell": 1}, "on_each_pair's_order": {"agree": 0, "disagree": 0, "too_close_to_tell": 1}, "mean_difference": -0.15, "mean_absolute_difference_as_percent_of_the_mean_size": 157.9, "mean_absolute_difference_in_changes_between_members_as_percent_of_their_mean_size": 28.6}, "r²SCAN+rVV10 against HSE06": {"on_each_member's_sign": {"agree": 0, "disagree": 2}, "on_each_pair's_order": {"agree": 1, "disagree": 0}, "mean_difference": -0.225, "mean_absolute_difference_as_percent_of_the_mean_size": 236.8, "mean_absolute_difference_in_changes_between_members_as_percent_of_their_mean_size": 14.3}, "RPBE against HSE06": {"on_each_member's_sign": {"agree": 2, "disagree": 0}, "on_each_pair's_order": {"agree": 1, "disagree": 0}, "mean_difference": 0.1, "mean_absolute_difference_as_percent_of_the_mean_size": 105.3, "mean_absolute_difference_in_changes_between_members_as_percent_of_their_mean_size": 57.1}}}]}